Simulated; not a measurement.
{"formula": "LaY2AlN", "space_group": "P4/mmm", "property": "relaxed structure and formation energy", "method": {"name": "r²SCAN", "program": "dft", "known_error": "On compounds other than oxides and halides in our tests, it missed measured formation enthalpies by 0.06 eV per atom and volumes by 1.6% on average. Its competing phases and elements may have used any of our builds. Put on one zero, their energies agreed within 0.13 meV per atom in nine of ten, but about one magnetic run in fifty ended in another state."}, "notes": ["A learned potential took the relaxation's first steps, and DFT finished it. No distortion of lower symmetry was looked for, except any that an order of spins or orbitals brings, so the crystal may be unstable against one.", "The hull is built from a list of measured and predicted phases of these elements, in the same method. Most of those were relaxed by a learned potential and then loosely by DFT, which in a few left the potential's cell as it was.", "In our tests the cohesive energies of 22 transition metals missed by 0.4 eV per atom on average, and a compound carries its elements' errors in proportion.", "The states at the Fermi level are averaged over about 0.1 eV.", "The formation energy is relative to double hcp La, hcp Y (ferromagnetic in r²SCAN, unlike the real metal; the moments lower that metal by about 40 meV per Y atom), fcc Al and N₂ molecules.", "Our list of phases has no other structure of this formula, so none was compared."], "values": {"formation_energy_eV_per_atom": -0.954, "energy_above_hull_meV_per_atom": 65, "cohesive_energy_eV_per_atom": 5.06, "band_gap_eV": 0.0, "states_at_fermi_level_per_eV_per_atom": 0.41, "unenhanced_sommerfeld_coefficient_mJ_per_K2_per_mol_of_atoms": 0.97, "density_g_per_cm3": 5.08, "volume_Å3_per_atom": 23.4, "magnetic_order": "none", "dimensions_of_bonding": 3, "is_polar": false, "nearest_neighbours_Å": {"Y–N": 2.41, "La–N": 2.52, "La–Al": 3.41}, "neighbours": {"La": "2 N at 2.52 Å (180° apart), 4 Al at 3.41 Å and 8 Y at 3.49 Å", "Y": "2 N at 2.41 Å (180° apart), 4 Y at 3.41 Å, 4 La at 3.49 Å and 4 Al at 3.49 Å", "Al": "4 La at 3.41 Å and 8 Y at 3.49 Å [cuboctahedron]", "N": "4 Y at 2.41 Å and 2 La at 2.52 Å [NY₄La₂ octahedron]"}, "lowest_mixture_of_other_formulas": [{"formula": "Y3AlN", "space_group": "Pm-3m", "share_of_atoms": 0.5, "formation_energy_eV_per_atom": -1.059, "structure_is_by_analogy": true}, {"formula": "La3Al", "space_group": "P6_3/mmc", "share_of_atoms": 0.2, "formation_energy_eV_per_atom": -0.259, "structure_is_from": "the Materials Project"}, {"formula": "YN", "space_group": "Fm-3m", "share_of_atoms": 0.2, "formation_energy_eV_per_atom": -1.959, "structure_is_from": "the Materials Project"}, {"formula": "LaAl", "space_group": "Cmcm", "share_of_atoms": 0.1, "formation_energy_eV_per_atom": -0.466, "structure_is_from": "the Materials Project"}], "energy_above_that_mixture_meV_per_atom": 65}, "structure": {"cell": {"a": 4.816, "c": 5.044}, "sites": [["La", "1a", 0, 0, 0], ["Y", "2e", 0, 0.5, 0.5], ["Al", "1c", 0.5, 0.5, 0], ["N", "1b", 0, 0, 0.5]], "relaxed_in": "r²SCAN", "before_relaxation": {"source": "a calculated one from the Alexandria database", "space_group": "P4/mmm", "cell": {"a": 4.832, "c": 5.041}, "sites": [["La", "1a", 0, 0, 0], ["Y", "2e", 0, 0.5, 0.5], ["Al", "1c", 0.5, 0.5, 0], ["N", "1b", 0, 0, 0.5]]}}, "notes_on_the_results": {"notes": ["No lower state came from starting with parallel spins."]}, "run_times": {"relaxation_and_ground_state": ["The learned potential PET-MAD, first guess at the structure, which DFT may not use (5 atoms): 11 s on 4 vCPUs (AMD EPYC).", "r²SCAN single point, 5 runs (5 atoms): from 5 s (250 k-points, light settings) to 10 s (250 k-points, spin-polarised, light settings) on 4 vCPUs (AMD EPYC), summing to 40 s.", "r²SCAN relaxation (5 atoms, 320 k-points, 4 steps): 11 s on 4 vCPUs (AMD EPYC).", "r²SCAN single point with band energies (5 atoms, 360 k-points, bands at 193 k-points): 12 s on 4 vCPUs (AMD EPYC).", "Together these used 4.9 vCPU-minutes."]}}